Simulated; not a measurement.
{"formula": "TaRhCu", "space_group": "Imm2", "property": "Bader charges", "method": {"name": "r²SCAN, with Bader's analysis of the density", "program": "our DFT code", "known_error": "In our tests on over 100 crystals, our DFT code's and VASP's mean charges of an element differed by 0.01 e in the median, and by about 0.3 e at most, in perchlorates, where our DFT code's match a calculation with all the electrons."}, "notes": ["A Bader charge is not an oxidation state: in a salt it's usually smaller, and in an alloy it also counts how the atoms share the space.", "Our own script averages the atoms' charges, and gives any maximum of the density on a bond between two like atoms of a non-metal or metalloid to those atoms.", "Electrons between the atoms, as in an electride, count as an atom's unless the density has a maximum there.", "The values leave out spin–orbit coupling."], "structure": {"cell": {"a": 2.885, "b": 3.648, "c": 8.177}, "sites": [["Ta", "2a", 0, 0, 0], ["Rh", "2a", 0, 0, 0.3291], ["Cu", "2a", 0, 0, 0.6681]], "relaxed_in": "r²SCAN", "starting_structure": "a calculated one from the Alexandria database"}, "values": {"mean_charges_e": {"Ta": 1.23, "Rh": -0.93, "Cu": -0.3}, "mean_basin_volumes_Å3": {"Ta": 13.6, "Rh": 17.1, "Cu": 12.4}}, "ground_state": {"method": "r²SCAN", "program": "our DFT code", "energy_above_hull_meV_per_atom": 21, "magnetic_order": "none"}, "run_times": {"this_property": ["Our DFT code, r²SCAN single point with Bader charges (3 atoms, 5,488 k-points): 42 s on 4 vCPUs (AMD EPYC)."]}}